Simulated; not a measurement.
{"formula": "Ra2EuBiO6", "space_group": "C2/m", "property": "Bader charges", "method": {"name": "r²SCAN, with Bader's analysis of the density", "program": "our DFT code", "known_error": "In our tests on over 100 crystals, our DFT code's and VASP's mean charges of an element differed by 0.01 e in the median, and by about 0.3 e at most, in perchlorates, where our DFT code's match a calculation with all the electrons."}, "notes": ["A Bader charge is not an oxidation state: in a salt it's usually smaller, and in an alloy it also counts how the atoms share the space.", "Our own script averages the atoms' charges, and gives any maximum of the density on a bond between two like atoms of a non-metal or metalloid to those atoms.", "The values leave out spin–orbit coupling.", "The remaining notes are on the crystal's structure and ground state.", "Nearly all the compounds of Ra from which the hull is built are copies of like elements' compounds, so a missing competing phase is likelier than usual.", "r²SCAN puts Eu's filled 4f levels too high, which narrows the gap of a compound of divalent Eu or closes it, and its volume can be 5% too small. It also binds trivalent Eu too weakly, by about 0.6 eV for each Eu atom beyond its usual error, in our test against measurement.", "Beside the open 4f shell of trivalent Ce, Eu or Yb, the gap in r²SCAN usually opens at the 4f levels, and was 4 to 8 times too narrow in our tests on five oxides.", "r²SCAN can choose the wrong magnetic order, or give one to a crystal that really has none."], "caution": "The crystal's structure or ground state is in some doubt; see the notes after the results.", "structure": {"cell": {"a": 10.716, "b": 6.193, "c": 6.2, "beta": 125.22}, "sites": [["Ra", "4i", 0.2499, 0, 0.7495], ["Eu", "2a", 0, 0, 0], ["Bi", "2d", 0, 0.5, 0.5], ["O", "4i", 0.2596, 0, 0.2388], ["O", "8j", 0.0105, 0.2593, 0.2704]], "relaxed_in": "r²SCAN", "starting_structure": "a guess, made by putting other elements into another crystal's structure, with its cell estimated from like compounds, by learned potentials and a fit to DFT's volumes"}, "values": {"mean_charges_e": {"Ra": 1.62, "Eu": 2.06, "Bi": 2.57, "O": -1.31}, "mean_basin_volumes_Å3": {"Ra": 26.8, "Eu": 14.4, "Bi": 12.2, "O": 14.6}}, "ground_state": {"method": "r²SCAN", "program": "our DFT code", "energy_above_hull_meV_per_atom": 0, "magnetic_order": "antiferromagnetic", "kind_of_order_is_decided_in_this_method": false}, "notes_on_the_results": {"notes": ["The remaining notes are on the crystal's structure and ground state.", "The crystal's relaxation began in space group R-3 with 10 atoms in the primitive cell, and didn't keep that symmetry.", "One compound that might be among its lowest competing phases, Ra₃Eu₄O₉ (structure by analogy, space group R3, with 16 atoms in its primitive cell), went uncalculated, so the energy above the hull may be too low.", "Its Eu has a moment of about 6 μB, which marks it as trivalent, or nearly so. The real trivalent ion has no moment in its ground state, since its orbital moment, which is left out here, cancels its spin. r²SCAN also puts its one empty majority-spin 4f level at or just above the Fermi level, which closes any real gap or makes it far too narrow.", "The magnetic order is undecided, since the lowest states are too close to rank with confidence.", "The gap depends on the order: in r²SCAN and on the same k-points, another state, with a net moment of 6.0 μB per formula unit, has a gap that is 0.14 eV narrower.", "The starting and relaxed structures are both distorted forms of one more symmetric crystal, but about different axes of it. The given structure, and any values by direction, are those of one domain of that distortion. A mixture of domains, or warmth, could average the distortion out. The calculated state has this space group only to within 0.03 Å."]}, "run_times": {"this_property": ["Our DFT code, r²SCAN single point with Bader charges (20 atoms, 108 k-points, spin-polarised): 9.0 min on 16 vCPUs (AMD EPYC)."]}}